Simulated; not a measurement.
{"formula": "C8H16Au2N8Pt", "space_group": "P-1", "property": "spin–orbit splittings at the band edges", "method": {"name": "r²SCAN with spin–orbit coupling", "program": "dft", "known_error": "In our tests on 11 semiconductors with no atom heavier than tellurium, r²SCAN's split-off energies were typically 5% under the measured ones (in Carrier and Wei, arXiv:cond-mat/0403409), while its gaps are usually too narrow, and its spin splittings have had only one test against measurement (Sakano et al., arXiv:1205.3005)."}, "notes": ["The bands, and so the gap, were made self-consistent with spin–orbit coupling, with no atom moved.", "The crystal has an inversion, which with time reversal keeps every level twofold, so no band's spins are split.", "Coordinates of k are in the reciprocal axes of the conventional cell.", "The remaining notes are on the crystal's structure and ground state.", "With spin–orbit coupling a gap in r²SCAN+rVV10 is usually too narrow, so it needn't be nearer the real one than the gap without."], "caution": "The crystal's structure or ground state is in some doubt; see the notes after the results.", "structure": {"cell": {"a": 6.246, "b": 6.871, "c": 8.928, "alpha": 87.69, "beta": 78.49, "gamma": 74.81}, "sites": [["Pt", "1a", 0, 0, 0], ["Au", "1d", 0.5, 0, 0], ["Au", "1h", 0.5, 0.5, 0.5], ["C", "2i", 0.0435, 0.8165, 0.2964], ["C", "2i", 0.1545, 0.9998, 0.6725], ["C", "2i", 0.3367, 0.3523, 0.3975], ["C", "2i", 0.403, 0.2781, 0.9279], ["N", "2i", 0.0674, 0.7497, 0.136], ["N", "2i", 0.1113, 0.8518, 0.7926], ["N", "2i", 0.2384, 0.2688, 0.336], ["N", "2i", 0.3369, 0.4402, 0.8836], ["H", "2i", -0.0136, 0.793, 0.768], ["H", "2i", 0.0208, 0.6956, 0.3756], ["H", "2i", 0.0463, 0.3322, 0.8683], ["H", "2i", 0.1738, 0.936, 0.559], ["H", "2i", 0.1998, 0.8553, 0.3045], ["H", "2i", 0.2238, 0.6558, 0.0983], ["H", "2i", 0.2494, 0.7328, 0.793], ["H", "2i", 0.3122, 0.0364, 0.6797]], "relaxed_in": "r²SCAN+rVV10", "starting_structure": "a measured one from the Crystallography Open Database"}, "values": {"r²SCAN_gap_without_the_coupling_eV": 2.01, "r²SCAN_gap_with_the_coupling_eV": 1.82, "valence_top_at": "near k = (0, 0.5, −0.33)", "conduction_bottom_at": "Γ", "valence_spin_splitting_meV": 0, "valence_spin_splitting_coefficient_α_eV_Å": 0, "conduction_spin_splitting_meV": 0, "conduction_spin_splitting_coefficient_α_eV_Å": 0}, "ground_state": {"method": "r²SCAN+rVV10", "program": "dft", "energy_above_hull_meV_per_atom": 173, "magnetic_order": "none"}, "notes_on_the_results": {"notes": ["Without the coupling, neither edge is a threefold level that lies clear of the other bands, so no split-off energy is given.", "The remaining notes are on the crystal's structure and ground state.", "In our tests on crystals of molecules, so narrow a gap in r²SCAN+rVV10 was typically 25 to 40% narrower than HSE06's."]}, "run_times": {"this_property": ["r²SCAN single point, 2 runs (35 atoms): 8 s (32 k-points) and 37 s (120 k-points) on 16 vCPUs (Intel Xeon).", "r²SCAN single point with band energies, 2 runs (35 atoms, 32 k-points): 8 s (bands at 29 k-points) and 21 s (bands at 131 k-points) on 16 vCPUs (Intel Xeon).", "r²SCAN+SOC single point with band energies (35 atoms, 32 k-points, with a search for the band edges over many further k-points): 25 s on 16 vCPUs (Intel Xeon).", "Together these used 26 vCPU-minutes."]}}